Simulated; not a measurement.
{"formula": "Pd2VSe3", "space_group": "P2_1/m", "property": "magnetic ground state among collinear orders", "method": {"name": "r²SCAN+rVV10", "program": "dft", "known_error": "On metals of V to Ni other than oxides and halides in our tests, it told rightly whether a magnet has a net moment or is an antiferromagnet in 82 of 96, made strong magnets' net moments 14% too large on average, and gave moments to 13 of 22 that have no magnetic order. Its competing phases and elements may have used any of our builds. Put on one zero, their energies agreed within 0.13 meV per atom in nine of ten, but about one magnetic run in fifty ended in another state."}, "notes": ["The moments are spins alone, and a site's is that within a sphere whose radius is about 0.4 of its atom's shortest bond.", "A label such as Pd1 counts that element's sites, in the structure's order.", "Plain r²SCAN's moments in the antiferromagnetic metals that we tested were about right where the measured ones are large, but 1 to 2 μB too high where those are about 2 μB or less. Plain r²SCAN also gives moments, small or large, to many metals that have no magnetic order.", "Without a U, r²SCAN+rVV10 can turn an insulating sulfide or selenide with moments into a metal, as r²SCAN did GaV₄S₈ in our tests, though most such metals had no gap in HSE06 either."], "caution": "Some of these results are doubtful; see the notes after them.", "values": {"magnetic_order": "antiferromagnetic", "kind_of_order_is_decided_in_this_method": false, "net_moment_μB_per_formula_unit": 0.0, "site_moments_μB": {"Pd1": [0.07, -0.07], "Pd2": [0.07, -0.07], "V": [0.52, -0.52], "Se1": [0.04, -0.04], "Se2": [0.04, -0.04], "Se3": [0.06, -0.06]}, "list_of_orders": [{"order": "the ground state's order (spins opposed in none of the V–V pairs at 3.49 Å, none at 5.01 Å, all at 6.34 Å and none at 6.74 Å)", "energy_meV_per_magnetic_atom": -0.8}, {"order": "parallel spins", "energy_meV_per_magnetic_atom": 0}, {"order": "spins opposed in none of the V–V pairs at 3.49 Å, all at 5.01 Å, all at 6.34 Å and none at 6.74 Å", "energy_meV_per_magnetic_atom": 1.4}, {"order": "spins opposed in none of the V–V pairs at 3.49 Å, all at 5.01 Å, none at 6.34 Å and none at 6.74 Å", "energy_meV_per_magnetic_atom": 1.7}, {"order": "spins opposed in all of the V–V pairs at 3.49 Å, half at 5.01 Å, half at 6.34 Å and half at 6.74 Å (0.2 μB on V)", "energy_meV_per_magnetic_atom": 7.0}]}, "structure": {"cell": {"a": 7.052, "b": 3.491, "c": 9.632, "beta": 97.1}, "sites": [["Pd", "2e", 0.0932, 0.25, 0.4233], ["Pd", "2e", 0.6273, 0.25, 0.0787], ["V", "2e", 0.2099, 0.25, 0.7094], ["Se", "2e", 0.5421, 0.25, 0.8047], ["Se", "2e", 0.6899, 0.25, 0.462], ["Se", "2e", 0.9736, 0.25, 0.1692]], "relaxed_in": "r²SCAN+rVV10", "starting_structure": "a calculated one from the Alexandria database"}, "ground_state": {"method": "r²SCAN+rVV10", "program": "dft", "energy_above_hull_meV_per_atom": 180}, "notes_on_the_results": {"notes": ["By their coarse meshes of k-points, the list's energies can be several meV off.", "The magnetic order is undecided, since the lowest states are too close to rank with confidence. The values are for one of them. Spins are parallel out to 5.01 Å, and opposed in all of the V–V pairs at 6.34 Å and in none at 6.74 Å. The spins form alternating (1 0 −1) layers, 6.0 Å apart. DFT often gives a metal weak moments that the real one lacks, so this one's may not be real.", "This is the lowest state found from 16 collinear starts. The list's distances and energies, per V, are from rougher runs with fewer k-points, on the structure relaxed from parallel spins. With the two compared states relaxed and with the full k-points, this state lies 1.4 meV per V below parallel spins. The list leaves out further states, from +4.0 up."]}}